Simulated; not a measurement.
{"formula": "BaRhGe", "space_group": "P4/nmm", "property": "magnetic moments under pressure", "method": {"name": "r²SCAN+rVV10, from cells of slightly less and more volume with the shape and atoms relaxed, at 0 K", "program": "dft", "known_error": "In our tests of r²SCAN on three strongly magnetic metals, the net moment's fall with pressure was within 12% of the measured one in two of them, but three times too small in YFe₂, and in 29 crystals whose d ln m/d ln V was 1 or more, another meta-GGA found no magnetic order in half, and typically differed by a factor of two in the rest."}, "notes": ["Its molecules, chains or layers are only weakly bound to one another, so the modulus, and any slope per GPa, is rough.", "The remaining notes are on the crystal's structure and ground state.", "r²SCAN+rVV10 can give a metal moments that are too large, or that the real one lacks, and can choose the wrong order."], "caution": "The crystal's structure or ground state is in some doubt; see the notes after the results.", "values": {"log_moment_slope_with_log_volume": -1.71, "hydrostatic_bulk_modulus_GPa": 25.4}, "structure": {"origin_choice": 2, "cell": {"a": 4.183, "c": 9.678}, "sites": [["Ba", "2c", 0.25, 0.25, 0.2942], ["Rh", "2a", 0.75, 0.25, 0], ["Ge", "2c", 0.25, 0.25, 0.8684]], "relaxed_in": "r²SCAN+rVV10", "starting_structure": "a calculated one from the Open Quantum Materials Database"}, "ground_state": {"method": "r²SCAN+rVV10", "program": "dft", "energy_above_hull_meV_per_atom": 0, "magnetic_order": "ferromagnetic", "kind_of_order_is_decided_in_this_method": false}, "notes_on_the_results": {"notes": ["With 2% less and more volume (steps of 0.02 in ln V), and the shape and atoms relaxed, in the same magnetic order, the pressure changes by +0.54 and −0.48 GPa, which is a bulk modulus of 25.4 GPa. Each 1% of volume changes a by 0.10% and c by 0.80%.", "The integral of the spin density's size, which is 0.13 μB per atom, changes by +2.96% when squeezed and by −3.87% when stretched, so d ln m/d ln V is −1.71. The net moment changes by +0.011 and −0.014 μB per formula unit.", "The remaining notes are on the crystal's structure and ground state.", "The magnetic order is undecided, since a rougher run with opposed spins, which are slight within the atomic spheres, ended near or below parallel spins and wasn't followed up."]}, "run_times": {"this_property": ["r²SCAN+rVV10 relaxation in a fixed cell, 5 runs (6 atoms, 576 k-points, spin-polarised): from 13 s (2 steps) to 34 s (4 steps) on 16 vCPUs (AMD EPYC), summing to 99 s."]}}